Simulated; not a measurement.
{"formula": "SrY2MnN4", "space_group": "Cmcm", "property": "electric field gradients and quadrupole couplings", "method": {"name": "r²SCAN", "program": "dft", "known_error": "In our tests on 74 crystals, none a known magnet or with a U, 83 quadrupole couplings lay typically 10% from the measured ones, but small ones can be far off, and in four salts with nearly degenerate d orbitals Fe's Mössbauer splittings were mostly 1.6 to 3 times too large."}, "notes": ["The gradients are for atoms at rest. Vzz is the tensor's principal value of largest size. A coupling is the size of eQVzz/h, for the isotope's tabulated quadrupole moment Q (Stone, IAEA, INDC(NDS)-0833, 2021). A site's number counts its element's sites in the structure's order.", "The gradients are those of the magnetic state, whose order, uneven filling of the orbitals or slight distortion can give a site a gradient or an asymmetry that the structure's symmetry forbids. Where it makes a site's atoms differ, the largest is given. An NQR line leaves out the hyperfine field of that order, which would split it.", "The remaining notes are on the crystal's structure and ground state.", "r²SCAN can give a metal moments that are too large, or that the real one lacks, and can choose the wrong order."], "caution": "Some of these results are doubtful; see the notes after them.", "structure": {"cell": {"a": 3.446, "b": 11.774, "c": 11.652}, "sites": [["Sr", "4c", 0, 0.098, 0.25], ["Y", "8f", 0, 0.3698, 0.0424], ["Mn", "4c", 0, 0.8252, 0.25], ["N", "4a", 0, 0, 0], ["N", "4c", 0, 0.3997, 0.25], ["N", "8f", 0, 0.2594, 0.6226]], "relaxed_in": "r²SCAN", "starting_structure": "a calculated one from the Alexandria database"}, "values": {"sites": {"Sr": {"Vzz_1e21_V_per_m2": 5.03, "asymmetry": 0.29, "isotope": "87Sr", "quadrupole_coupling_size_MHz": 37.1, "highest_NQR_line_MHz": 6.14}, "Y": {"Vzz_1e21_V_per_m2": 2.68, "asymmetry": 0.58}, "Mn": {"Vzz_1e21_V_per_m2": 3.95, "asymmetry": 0.22, "Vzz_axis": "along b", "isotope": "55Mn", "quadrupole_coupling_size_MHz": 31.5, "highest_NQR_line_MHz": 9.36}, "N1": {"Vzz_1e21_V_per_m2": 4.08, "asymmetry": 0.07, "isotope": "14N", "quadrupole_coupling_size_MHz": 2.02, "highest_NQR_line_MHz": 1.55}, "N2": {"Vzz_1e21_V_per_m2": -2.56, "asymmetry": 0.57, "isotope": "14N", "quadrupole_coupling_size_MHz": 1.26, "highest_NQR_line_MHz": 1.13}, "N3": {"Vzz_1e21_V_per_m2": -1.17, "asymmetry": 0.36, "isotope": "14N", "quadrupole_coupling_size_MHz": 0.576, "highest_NQR_line_MHz": 0.484}}}, "ground_state": {"method": "r²SCAN", "program": "dft", "energy_above_hull_meV_per_atom": 65, "magnetic_order": "antiferromagnetic"}, "notes_on_the_results": {"notes": ["At Mn, a coarser mesh of k-points changes the gradient by 10%.", "By Löwdin's projections, Mn's d orbitals hold 5.38 electrons, and dxy + dx²−y² − (dxz + dyz)/2 − dz² is −0.09, with z along the axis of Vzz. These counts move charge from anions to cations, so they compare only between sites with like neighbours, and to about 0.03 electron. A positive imbalance makes Vzz more positive, but uneven p orbitals, which aren't counted, often outweigh it.", "At Sr, Y, N1, N2 and N3, a coarser mesh of k-points may change the gradient by up to a quarter, or by 0.04 × 10²¹ V/m² where it is small.", "The remaining notes are on the crystal's structure and ground state.", "Without a U, r²SCAN may turn an insulating nitride with moments into a metal: in our tests HSE06 opened a gap of over 0.3 eV in 12 of 40 such metals."]}, "run_times": {"this_property": ["r²SCAN single point with electric field gradients, 2 runs (16 atoms, spin-polarised): 60 s (450 k-points) and 85 s (768 k-points) on 16 vCPUs (AMD EPYC).", "r²SCAN single point (16 atoms, 450 k-points, spin-polarised): 85 s on 16 vCPUs (AMD EPYC).", "Together these used 61 vCPU-minutes."]}}